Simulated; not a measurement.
{"formula": "CaSO4", "space_group": "Pnma", "property": "spin–orbit splittings at the band edges", "method": {"name": "r²SCAN with spin–orbit coupling", "program": "dft", "known_error": "In our tests on 11 semiconductors with no atom heavier than tellurium, r²SCAN's split-off energies were typically 5% under the measured ones (in Carrier and Wei, arXiv:cond-mat/0403409), while its gaps are usually too narrow, and its spin splittings have had only one test against measurement (Sakano et al., arXiv:1205.3005)."}, "notes": ["The bands, and so the gap, were made self-consistent with spin–orbit coupling, with no atom moved.", "The crystal has an inversion, which with time reversal keeps every level twofold, so no band's spins are split.", "Coordinates of k are in the reciprocal axes of the conventional cell.", "The remaining notes are on the crystal's structure and ground state.", "The gap in r²SCAN is typically 20 to 30% too narrow, by our tests."], "values": {"r²SCAN_gap_without_the_coupling_eV": 6.97, "r²SCAN_gap_with_the_coupling_eV": 6.97, "valence_top_at": "near k = (0, 0, 0.17)", "conduction_bottom_at": "Γ", "valence_spin_splitting_meV": 0, "valence_spin_splitting_coefficient_α_eV_Å": 0, "conduction_spin_splitting_meV": 0, "conduction_spin_splitting_coefficient_α_eV_Å": 0}, "structure": {"cell": {"a": 7.811, "b": 5.3, "c": 6.826}, "sites": [["Ca", "4c", 0.1924, 0.25, 0.1786], ["S", "4c", 0.0529, 0.25, 0.6772], ["O", "4c", 0.1991, 0.25, 0.54], ["O", "4c", 0.3884, 0.25, 0.9251], ["O", "8d", 0.0637, 0.0208, 0.8029]], "relaxed_in": "r²SCAN", "starting_structure": "a calculated one from the Materials Project"}, "ground_state": {"method": "r²SCAN", "program": "dft", "energy_above_hull_meV_per_atom": 44, "magnetic_order": "none"}, "notes_on_the_results": {"notes": ["Without the coupling, neither edge is a threefold level that lies clear of the other bands, so no split-off energy is given.", "The remaining notes are on the crystal's structure and ground state.", "The crystal lies 44 meV per atom above another structure of this formula, a measured one (COD 9017811) in space group Cmcm."]}, "run_times": {"this_property": ["r²SCAN+SOC single point with band energies (24 atoms, 36 k-points, with a search for the band edges over many further k-points): 21 s on 16 vCPUs (AMD EPYC)."]}}